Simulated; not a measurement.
{"formula": "KNa2NpI6", "space_group": "R3", "property": "refractive index and optical absorption", "method": {"name": "r²SCAN+rVV10 by independent particles, moved to HSE06's gap, without excitons, local fields, phonons or spin–orbit coupling", "program": "dft", "known_error": "We have no test on magnets, and in our tests on 54 other crystals with direct gaps over 1.2 eV, it missed the refractive index measured below the gap by 3% on average."}, "notes": ["In a magnet one shift for all transitions is crude, and those within an ion's own shell, which colour many such crystals, are missing. With Np, spin–orbit coupling could lower the edge by anything from almost nothing to about 1.2 eV, and no value from this spectrum is corrected for that. If p, d or f levels of Np and I form a band edge, spin–orbit coupling mixes them, which can brighten a weak or forbidden transition, though not one that parity forbids. r²SCAN+rVV10 misplaces the f levels of Np, so the transitions from or to them are unreliable.", "Spin–orbit coupling, which is left out, splits a partly filled f shell, and may change the gap and this spectrum markedly.", "The onsets share the error of HSE06's gap. We have no test on such magnets, and in our tests on four magnetic dioxides of actinides HSE06 missed the measured gap by 0.3 eV on average.", "The remaining notes are on the crystal's structure and ground state.", "A partly filled 5f shell has several states in r²SCAN, and a calculation can end in one that is up to 0.1 eV per atom above the lowest, with another gap and another ranking of the magnetic orders.", "The ground state's moments on neptunium are the spins alone, without the orbital moments that spin–orbit coupling brings. The real moments on neptunium, and their order, may be quite different, or they may vanish.", "r²SCAN puts the filled 5f levels of neptunium too high and the empty ones too low, so the real gap may be much wider than r²SCAN's, as it was by 1.5 to 2 eV in our tests of three dioxides.", "r²SCAN+rVV10 can choose the wrong magnetic order, or give one to a crystal that really has none."], "caution": "The crystal's structure or ground state is in some doubt; see the notes after the results.", "values": {"refractive_index_at_long_wavelengths": 1.81, "electronic_permittivity": 3.28, "refractive_index_at_589_nm": 1.85, "refractive_index_at_589_nm_by_polarisation": {"across c": 1.84, "along c": 1.87}, "birefringence_at_long_wavelengths": 0.019, "birefringence_at_589_nm": 0.024, "abbe_number": 28, "onset_of_direct_absorption_at_1_per_μm_eV": 4.63, "onset_above_band_gap_eV": 1.02, "onset_of_direct_absorption_at_10_per_μm_eV": 4.76, "direct_absorption_at_589_nm_per_μm": 0, "efficiency_of_an_ideal_solar_cell_0.5_μm_thick_by_direct_absorption_percent": 0.1}, "structure": {"cell": {"a": 8.016, "c": 22.304}, "sites": [["K", "3a", 0, 0, 0], ["Na", "3a", 0, 0, 0.1881], ["Na", "3a", 0, 0, 0.6994], ["Np", "3a", 0, 0, 0.5133], ["I", "9b", 0.0077, 0.3339, 0.1049], ["I", "9b", 0.0555, 0.7105, 0.2689]], "relaxed_in": "r²SCAN+rVV10", "starting_structure": "a calculated one from the Alexandria database"}, "ground_state": {"method": "r²SCAN+rVV10", "program": "dft", "energy_above_hull_meV_per_atom": 44, "magnetic_order": "ferromagnetic", "kind_of_order_is_decided_in_this_method": false}, "notes_on_the_results": {"notes": ["Every transition is moved up by 1.73 eV, which makes the least direct gap 3.62 eV, as in HSE06. That is also its band gap, to within 0.02 eV.", "The transition across r²SCAN+rVV10's least direct gap, at Γ, is forbidden or nearly so: its Kane energy 2|p|²/m is under 0.01 eV. The first transition at that point whose mean Kane energy is 1 eV or more lies 2.53 eV higher.", "Direct absorption that is under 1 per μm, but can still matter in a thick piece, begins at the least direct gap of 3.62 eV.", "The polarisations' onsets lie close together: their spread, from where one reaches 1 per μm to where all do, is 0.08 eV.", "Up to 11 eV, the mean ε₂, smoothed by 0.1 eV, has peaks of 1.8 at 5.0 eV, 3.9 at 6.9 eV and 6.4 at 8.8 eV.", "The remaining notes are on the crystal's structure and ground state.", "The magnetic order is undecided, since the lowest states are too close to rank with confidence. The spins lie 8.0 Å or more apart and hardly couple, so they would be paramagnetic at all but the lowest temperatures.", "The gap depends on the order: in r²SCAN+rVV10 and on the same k-points, another state, with opposed spins and no net moment, has a gap that is 0.07 eV wider."]}, "run_times": {"this_property": ["HSE06 single point with band energies, 2 runs (10 atoms, 25 k-points, bands at 3 k-points, spin-polarised): 5.6 to 6.0 min each on 16 vCPUs (Intel Xeon).", "PBEsol+U single point, 2 runs (10 atoms, 2×2×2 k-mesh, spin-polarised): 17 s to 4.0 min each on 4 vCPUs (Intel Xeon).", "PBEsol+U search for the lowest filling of the orbitals (10 atoms, 2×2×2 k-mesh, spin-polarised, light settings): 4.6 min on 4 vCPUs (Intel Xeon).", "r²SCAN+rVV10 single point with independent-particle optics, 2 runs (10 atoms, 100 k-points, spin-polarised): 2.5 min (1 k-point for the optics, 35 empty bands) and 5.1 min (81 empty bands, k·p interpolation between the k-points) on 16 vCPUs.", "Together these used 5.7 vCPU-hours."]}}